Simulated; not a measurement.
{"formula": "Y2Mo4Al3C3", "space_group": "C2/c", "property": "electric field gradients and quadrupole couplings", "method": {"name": "r²SCAN", "program": "dft", "known_error": "In our tests on 74 crystals, 83 quadrupole couplings of various elements lay typically 10% from the measured ones, and within 25% four times in five, though small ones can be far off."}, "notes": ["The gradients are for atoms at rest. Vzz is the tensor's principal value of largest size. A coupling is the size of eQVzz/h, for the isotope's tabulated quadrupole moment Q (Stone, IAEA, INDC(NDS)-0833, 2021). A site's number counts its element's sites in the structure's order."], "caution": "Some of these results are doubtful; see the notes after them.", "values": {"sites": {"Y": {"Vzz_1e21_V_per_m2": -2.7, "asymmetry": 0.81}, "Mo1": {"Vzz_1e21_V_per_m2": -3.29, "asymmetry": 0.35, "isotope": "95Mo", "quadrupole_coupling_size_MHz": 1.75, "highest_NQR_line_MHz": 0.514}, "Mo2": {"Vzz_1e21_V_per_m2": -3.63, "asymmetry": 0.36, "isotope": "95Mo", "quadrupole_coupling_size_MHz": 1.93, "highest_NQR_line_MHz": 0.566}, "Al1": {"Vzz_1e21_V_per_m2": -2.62, "asymmetry": 0.0, "Vzz_axis": "at 90° to its shortest bond (to Al)", "isotope": "27Al", "quadrupole_coupling_size_MHz": 9.3, "highest_NQR_line_MHz": 2.79}, "Al2": {"Vzz_1e21_V_per_m2": -2.86, "asymmetry": 0.08, "Vzz_axis": "at 90° to its shortest bond (to Al)", "isotope": "27Al", "quadrupole_coupling_size_MHz": 10.1, "highest_NQR_line_MHz": 3.03}, "C1": {"Vzz_1e21_V_per_m2": 1.46, "asymmetry": 0.39}, "C2": {"Vzz_1e21_V_per_m2": -0.84, "asymmetry": 0.51}}}, "structure": {"cell": {"a": 9.537, "b": 5.516, "c": 14.119, "beta": 103.64}, "sites": [["Y", "8f", 0.0388, 0.0807, 0.8817], ["Mo", "8f", 0.1098, 0.4031, 0.0762], ["Mo", "8f", 0.2298, 0.4238, 0.4237], ["Al", "4e", 0, 0.419, 0.25], ["Al", "8f", 0.2483, 0.1603, 0.2518], ["C", "4c", 0.25, 0.25, 0], ["C", "8f", 0.0875, 0.2619, 0.5]], "relaxed_in": "r²SCAN", "starting_structure": "a calculated one from the Open Quantum Materials Database"}, "ground_state": {"method": "r²SCAN", "program": "dft", "energy_above_hull_meV_per_atom": 0, "magnetic_order": "none"}, "notes_on_the_results": {"notes": ["By Löwdin's projections, Al1's p orbital along the axis of Vzz holds 0.95 electrons, and the two across it 0.73 each on average; Al2's p orbital along the axis of Vzz holds 0.96 electrons, and the two across it 0.74 each on average. These counts move charge from anions to cations, so they compare only between sites with like neighbours, and to about 0.03 electron. In our tests such counts followed large changes of a gradient, but not always those of about 10%.", "At Y, Mo1, Mo2, C1 and C2, a coarser mesh of k-points may change the gradient by up to a quarter, or by 0.04 × 10²¹ V/m² where it is small.", "Where the asymmetry is near 1, Vzz's sign and axis say little."]}, "run_times": {"this_property": ["r²SCAN single point with electric field gradients, 2 runs (24 atoms): 19 s (243 k-points) and 42 s (576 k-points) on 16 vCPUs (AMD EPYC).", "r²SCAN single point (24 atoms, 243 k-points): 25 s on 16 vCPUs (AMD EPYC).", "Together these used 23 vCPU-minutes."]}}